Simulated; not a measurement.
{"formula": "CuAl3P2Se2", "space_group": "P-4m2", "property": "Pockels effect", "method": {"name": "r²SCAN perturbation theory for χ⁽²⁾, the Raman tensors, the Born charges and the vibrations at Γ, in a clamped cell at 0 K and at low optical frequency", "program": "The DFT code for χ⁽²⁾, the Raman tensors and the refractive indices, 0.2.0 for the vibrations, the Born charges and the clamped permittivity, and 0.2.0 for the crystal's structure, with our own scripts for combining those by Veithen, Gonze and Ghosez's formula", "known_error": "In our tests on three crystals whose gaps in r²SCAN are under 1.5 eV, CdSe's r was 0.9 times the measured one, GaAs's 1.4 times, and CuCl's had the wrong sign."}, "notes": ["r is in Voigt's notation, with x, y and z along a, b and c. Symmetry gives the entries that aren't listed, and all change sign in the inverted crystal.", "Each largest value is over all polarisations of the light and directions of the field. The field's sense, which isn't given, is the one that makes r positive, and its parts' signs follow that.", "A field E changes the refractive index n by −n³rE/2.", "Where copper's 3d shell is filled, it lies too high in r²SCAN, which tends to make the gap far too narrow, so the electrons' response may be several times too large.", "The remaining notes are on the crystal's structure and ground state.", "r²SCAN puts Cu's and Ag's filled d levels too high, so such a compound's gap is typically 0.6 to 1.1 eV too narrow, and can close."], "values": {"largest_r_pm_per_V": 0.39, "largest_n3r_pm_per_V": 7.63, "largest_n3r_over_the_permittivity_along_the_field_pm_per_V": 0.83, "of_the_largest_r": {"light_polarised": "at θ = 45° from z and φ = 0° from x", "field": "at θ = 85° from z and φ = 0° from x", "electrons_part_pm_per_V": 0.32, "ions_part_pm_per_V": 0.07, "clamped_permittivity_along_the_field": 9.22, "vibrations_that_give_most": [{"frequency_cm-1": 189, "part_pm_per_V": 0.32, "kinetic_energy": "56% on Se and 41% on Cu"}, {"frequency_cm-1": 430, "part_pm_per_V": -0.13, "kinetic_energy": "51% on Al and 49% on P"}, {"frequency_cm-1": 325, "part_pm_per_V": -0.08, "kinetic_energy": "75% on Al and 25% on Se"}]}, "r_pm_per_V": {"r51": -0.39, "r13": -0.07}, "electrons_parts_pm_per_V": {"r51": -0.3, "r13": -0.32}, "ions_parts_pm_per_V": {"r51": -0.09, "r13": 0.24}, "refractive_indices_for_light_polarised": {"across c": 2.661, "along c": 2.72}}, "structure": {"cell": {"a": 3.89, "c": 11.131}, "sites": [["Cu", "1a", 0, 0, 0], ["Al", "1d", 0, 0, 0.5], ["Al", "2f", 0.5, 0.5, 0.2558], ["P", "2g", 0, 0.5, 0.3773], ["Se", "2g", 0, 0.5, 0.8729]], "relaxed_in": "r²SCAN", "starting_structure": "a calculated one, made by putting other elements into a structure from the Materials Project or the Crystallography Open Database and relaxing it with the learned potential PET-OMat"}, "ground_state": {"method": "r²SCAN", "program": "dft", "energy_above_hull_meV_per_atom": 6, "magnetic_order": "none"}, "notes_on_the_results": {"notes": ["The electrons' response keeps r²SCAN's own gap, which is about 1.2 eV on its k-mesh, though a mesh can miss the band edges. The cell is clamped, as above its acoustic resonances, so the part that a piezoelectric strain adds is left out.", "The product n³r is largest for about the same light and field as r.", "The ratio of n³r to the clamped permittivity along the field is largest for about the same light and field as r.", "The structure was relaxed with older ones. The vibrations and the Born charges have the older ones too."]}, "run_times": {"this_property": ["r²SCAN DFPT Γ-point phonons, permittivity and Born charges with their ground state (8 atoms, 128 k-points, 128-point k-mesh for the field's response in a reduced basis): 2.0 min on 16 vCPUs (AMD EPYC).", "r²SCAN DFPT Raman tensors and χ⁽²⁾ with their ground state (8 atoms, 192 k-points, further k-points of its own for the field's response): 3.4 min on 16 vCPUs (Intel Xeon).", "Together these used 87 vCPU-minutes."]}}